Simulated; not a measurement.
{"formula": "Y(CO3)(OH)", "space_group": "P2_12_12_1", "property": "relaxed structure and formation energy", "method": {"name": "r²SCAN", "program": "dft", "known_error": "On oxides and halides in our tests, it missed measured formation enthalpies by 0.07 eV per atom and volumes by 1% on average. Its competing phases and elements may have used any of our builds. Put on one zero, their energies agreed within 0.13 meV per atom in nine of ten, but about one magnetic run in fifty ended in another state."}, "notes": ["A learned potential took the relaxation's first steps, and DFT finished it. No distortion of lower symmetry was looked for, except any that an order of spins or orbitals brings, so the crystal may be unstable against one.", "The hull is built from a list of measured and predicted phases of these elements, in the same method. Most of those were relaxed by a learned potential and then loosely by DFT, which in a few left the potential's cell as it was.", "In our tests the cohesive energies of 22 transition metals missed by 0.4 eV per atom on average, and a compound carries its elements' errors in proportion.", "A label such as O1 counts that element's sites, in the structure's order.", "Our list of phases has no other structure of this formula, so none was compared.", "The gap in r²SCAN is typically 20 to 30% too narrow, by our tests."], "values": {"formation_energy_eV_per_atom": -2.341, "energy_above_hull_meV_per_atom": 0, "cohesive_energy_eV_per_atom": 5.97, "band_gap_eV": 5.96, "gap_is_direct": false, "least_direct_gap_eV": 6.05, "density_g_per_cm3": 3.87, "volume_Å3_per_atom": 10.18, "magnetic_order": "none", "dimensions_of_bonding": 3, "is_polar": false, "nearest_neighbours_Å": {"H–O": 0.97, "C–O": 1.27, "Y–O": 2.25}, "neighbours": {"Y": "9 O at 2.25 to 2.65 Å [1 more O at 3.03 Å]", "H": "1 O at 0.97 Å, facing 1 O at 2.24 Å (O–H···O 164°)", "C": "3 O (1 at 1.27, 1 at 1.28 and 1 at 1.29 Å)", "O1": "1 H at 0.97 Å and 2 Y at 2.25 and 2.27 Å (Y–O–Y 114°)", "O2 and O3": "1 C at 1.27 to 1.28 Å and 2 Y at 2.40 to 2.50 Å", "O4": "1 C at 1.29 Å and 3 Y (1 at 2.49, 1 at 2.57 and 1 at 2.65 Å)"}, "shortest_distances_of_other_pairs_Å": {"Y–C": 2.87, "Y–Y": 3.79}, "lowest_mixture_of_other_formulas": [{"formula": "Y2(CO3)3", "space_group": "I2_13", "share_of_atoms": 0.5, "formation_energy_eV_per_atom": -2.433, "structure_is_by_analogy": true}, {"formula": "Y2(CO3)(OH)4", "space_group": "P2_1/c", "share_of_atoms": 0.5, "formation_energy_eV_per_atom": -2.237, "structure_is_by_analogy": true}], "energy_above_that_mixture_meV_per_atom": -6}, "structure": {"cell": {"a": 4.807, "b": 6.979, "c": 8.497}, "sites": [["Y", "4a", 0.0187, 0.1189, 0.1642], ["H", "4a", 0.1223, 0.2547, 0.4659], ["C", "4a", 0.0062, 0.0473, 0.8314], ["O", "4a", -0.0025, 0.2988, 0.3839], ["O", "4a", 0.0244, 0.4457, 0.7919], ["O", "4a", 0.2029, 0.6095, 0.5901], ["O", "4a", 0.2472, 0.9196, 0.3833]], "relaxed_in": "r²SCAN", "before_relaxation": {"source": "a calculated one from the Alexandria database", "space_group": "P2_12_12_1", "cell": {"a": 4.843, "b": 7.073, "c": 8.759}, "sites": [["Y", "4a", 0.0245, 0.1237, 0.1663], ["H", "4a", 0.1252, 0.2616, 0.4609], ["C", "4a", 0.0107, 0.047, 0.8355], ["O", "4a", 0, 0.3043, 0.3801], ["O", "4a", 0.0342, 0.4439, 0.7831], ["O", "4a", 0.1881, 0.6175, 0.5834], ["O", "4a", 0.2362, 0.9257, 0.3793]]}}, "notes_on_the_results": {"notes": ["Through its 9 O, Y shares edges with 4 Y and 2 C, and corners with 4 Y and 3 C. Through its 3 O, C shares edges with 2 Y, and corners with 3 Y.", "The formation energy is relative to hcp Y (ferromagnetic in r²SCAN, unlike the real metal; the moments lower that metal by about 40 meV per Y atom), H₂ molecules, graphite and O₂ molecules.", "The relaxed crystal is itself among the listed phases, one built by analogy with a form of GdHCO₄.", "No moments survive from a start with parallel spins.", "The band gap is indirect, from Γ to a point near k = (0.38, 0, 0). The least direct gap lies at Γ. Here k is in the reciprocal axes of the conventional cell."]}, "run_times": {"relaxation_and_ground_state": ["The learned potential PET-MAD, first guess at the structure, which DFT may not use (28 atoms): 21 s on 4 vCPUs (AMD EPYC).", "r²SCAN single point (28 atoms, 36 k-points, spin-polarised): 38 s on 4 vCPUs (Intel Xeon).", "r²SCAN single point (28 atoms, 144 k-points): 12 s on 16 vCPUs (Intel Xeon).", "r²SCAN relaxation (28 atoms, 36 k-points, 8 steps): 23 s on 16 vCPUs (Intel Xeon).", "r²SCAN single point with band energies (28 atoms, 36 k-points, bands at 70 k-points): 26 s on 16 vCPUs (Intel Xeon).", "r²SCAN single point with band energies (28 atoms, 36 k-points, bands at 10 k-points): 24 s on 4 vCPUs (Intel Xeon).", "Together these used 22 vCPU-minutes."]}}